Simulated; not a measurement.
{"formula": "Ca2NiCu", "space_group": "Amm2", "property": "Bader charges", "method": {"name": "r²SCAN, with Bader's analysis of the density", "program": "our DFT code", "known_error": "In our tests on over 100 crystals, our DFT code's and VASP's mean charges of an element differed by 0.01 e in the median, and by about 0.3 e at most, in perchlorates, where our DFT code's match a calculation with all the electrons."}, "notes": ["A Bader charge is not an oxidation state: in a salt it's usually smaller, and in an alloy it also counts how the atoms share the space.", "Our own script averages the atoms' charges, and gives any maximum of the density on a bond between two like atoms of a non-metal or metalloid to those atoms.", "Electrons between the atoms, as in an electride, count as an atom's unless the density has a maximum there."], "values": {"mean_charges_e": {"Ca": 1.29, "Ni": -1.37, "Cu": -1.21}, "mean_basin_volumes_Å3": {"Ca": 15.9, "Ni": 29.7, "Cu": 28.6}}, "structure": {"cell": {"a": 4.098, "b": 4.137, "c": 10.613}, "sites": [["Ca", "2a", 0, 0, 0], ["Ca", "2b", 0.5, 0, 0.2831], ["Ni", "2a", 0, 0, 0.6963], ["Cu", "2b", 0.5, 0, 0.5855]], "relaxed_in": "r²SCAN", "starting_structure": "a calculated one from the Alexandria database"}, "ground_state": {"method": "r²SCAN", "program": "our DFT code", "energy_above_hull_meV_per_atom": 30, "magnetic_order": "none"}, "run_times": {"this_property": ["Our DFT code, r²SCAN single point with Bader charges (4 atoms, 2,304 k-points): 60 s on 4 vCPUs (Intel Xeon)."]}}